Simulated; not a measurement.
{"material": "LiNi2Si", "structure_type": "space group Fm-3m", "space_group": "Fm-3m (225)", "method": "Plane-wave PAW DFT, on a perfect, fully ordered crystal. r²SCAN, PBEsol and RPBE each relaxed it at 0 K within its space group, and searched its primitive cell for a lower electronic or magnetic state. Each keeps its own lattice. The main method is r²SCAN, whose lattice and moments any further method takes, with no such search. Spin–orbit coupling is left out unless it's named. Each film or square line is a flawless single crystal at 295 K, with the bulk's bands, and with walls that are assumed to scatter every electron diffusely. Grain boundaries, liners, surface states and confinement are left out, so the narrowest widths only show that model's limit. It's solved in the relaxation-time approximation, in which each state takes the transport time of the nearest patch of the Fermi surface in the bulk's full Boltzmann solution for scattering by phonons. A mean is over 192 evenly spread orientations, as for long grains in series.", "lab_check": "This model passed its lab check on elemental metals' films. With diffuse faces the main method differed from 16 measured rises in resistivity of thin single-crystal films, of 6 elemental metals and nearly all from one laboratory, by 39% on average (12 too low), where our limit for passing is 50%, and gave about half of the one magnet's. It differed from 12 less certain values by a factor of 1.5 on average. An earlier study of this model missed a stricter limit on more films. Lines are unchecked. No compound has a firm check.", "conventional_cell_by_method": {"r²SCAN": {"a_A": 5.4864}, "PBEsol": {"a_A": 5.4769}, "RPBE": {"a_A": 5.5971}}, "primitive_cell_in_r²SCAN": {"vectors_A": [[0.0, 2.7432, 2.7432], [2.7432, 0.0, 2.7432], [2.7432, 2.7432, 0.0]], "fractional_sites": [["Li", 0.0, 0.0, 0.0], ["Ni", 0.25, 0.25, 0.25], ["Ni", 0.75, 0.75, 0.75], ["Si", 0.5, 0.5, 0.5]]}, "largest_difference_from_a_fuller_solution_on_the_Cartesian_axes_at_5_to_20_nm_percent": {"r²SCAN": 0.6, "PBEsol": 0.6, "RPBE": 0.7}, "widths_nm": [2, 3, 4, 5, 7, 10, 15, 20, 30, 50], "mean_resistivity_uohm_cm": {"r²SCAN": {"bulk": 6.28, "film": [21.0, 16.8, 14.5, 13.0, 11.3, 9.89, 8.73, 8.12, 7.5, 6.99], "line": [38.8, 28.4, 23.1, 19.9, 16.2, 13.3, 11.0, 9.84, 8.64, 7.67]}, "PBEsol": {"bulk": 5.92, "film": [20.3, 16.1, 13.9, 12.5, 10.8, 9.42, 8.3, 7.71, 7.1, 6.61], "line": [37.9, 27.6, 22.4, 19.3, 15.6, 12.8, 10.5, 9.38, 8.21, 7.27]}, "RPBE": {"bulk": 6.88, "film": [22.1, 17.7, 15.3, 13.8, 12.0, 10.5, 9.35, 8.73, 8.09, 7.58], "line": [40.3, 29.6, 24.1, 20.8, 17.0, 14.0, 11.7, 10.5, 9.24, 8.27]}}, "least_and_most_of_the_orientations_tried_in_r²SCAN_uohm_cm": {"film": {"5 nm": [12.2, 13.9], "10 nm": [9.39, 10.5], "20 nm": [7.78, 8.52]}, "line": {"5 nm": [19.0, 20.8], "10 nm": [12.7, 13.8], "20 nm": [9.43, 10.2]}}, "by_top_face_in_r²SCAN_uohm_cm": {"(001), with the current along [110]": {"film": {"5 nm": 13.9, "10 nm": 10.5, "20 nm": 8.52}, "line": {"5 nm": 20.7, "10 nm": 13.6, "20 nm": 9.95}}, "(001), with the current at right angles to [110]": {"film": {"5 nm": 13.9, "10 nm": 10.5, "20 nm": 8.52}, "line": {"5 nm": 20.7, "10 nm": 13.6, "20 nm": 9.95}}, "(110), with the current along [1-10]": {"film": {"5 nm": 12.4, "10 nm": 9.39, "20 nm": 7.78}, "line": {"5 nm": 20.7, "10 nm": 13.6, "20 nm": 9.95}}, "(110), with the current at right angles to [1-10]": {"film": {"5 nm": 12.5, "10 nm": 9.78, "20 nm": 8.16}, "line": {"5 nm": 20.0, "10 nm": 13.7, "20 nm": 10.2}}, "(111), with the current along [10-1]": {"film": {"5 nm": 13.2, "10 nm": 9.89, "20 nm": 8.08}, "line": {"5 nm": 20.8, "10 nm": 13.7, "20 nm": 9.97}}, "(111), with the current at right angles to [10-1]": {"film": {"5 nm": 13.2, "10 nm": 9.89, "20 nm": 8.08}, "line": {"5 nm": 19.3, "10 nm": 13.0, "20 nm": 9.69}}}, "mean_resistivity_of_a_10_nm_line": {"range_across_methods_as_percent_of_their_mean": 9.3, "over_copper's_in_the_same_functional": {"r²SCAN": 1.64, "PBEsol": 1.59, "RPBE": 1.62}}, "mean_resistivity_of_a_5_nm_line": {"range_across_methods_as_percent_of_their_mean": 7.8, "over_copper's_in_the_same_functional": {"r²SCAN": 1.37, "PBEsol": 1.34, "RPBE": 1.35}}, "run_times": ["r²SCAN relaxation of the crystal, with a search for lower electronic states, in the DFT code (4 atoms): 61 s on 32 vCPUs (AMD EPYC).", "PBEsol relaxation of the crystal, with a search for lower electronic states, in the DFT code (4 atoms): 30 s on 32 vCPUs (AMD EPYC).", "RPBE relaxation of the crystal, with a search for lower electronic states, in the DFT code (4 atoms): 20 s on 32 vCPUs (Intel Xeon).", "r²SCAN phonons and phonon-limited resistivity, in the DFT code (4 atoms): 43 s on one H100.", "PBEsol phonons and phonon-limited resistivity, in the DFT code (4 atoms): 57 s on one H100.", "RPBE phonons and phonon-limited resistivity, in the DFT code (4 atoms): 39 s on one H100."]}